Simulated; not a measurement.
{"formula": "CaMn3Ge2", "space_group": "P6_3/mmc", "property": "electric field gradients and quadrupole couplings", "method": {"name": "r²SCAN", "program": "dft", "known_error": "In our tests on 74 crystals, none a known magnet or with a U, 83 quadrupole couplings lay typically 10% from the measured ones, but small ones can be far off, and in four salts with nearly degenerate d orbitals Fe's Mössbauer splittings were mostly 1.6 to 3 times too large."}, "notes": ["The gradients are for atoms at rest. Vzz is the tensor's principal value of largest size. A coupling is the size of eQVzz/h, for the isotope's tabulated quadrupole moment Q (Stone, IAEA, INDC(NDS)-0833, 2021). A site's number counts its element's sites in the structure's order.", "The gradients are those of the magnetic state, whose order, uneven filling of the orbitals or slight distortion can give a site a gradient or an asymmetry that the structure's symmetry forbids. Where it makes a site's atoms differ, the largest is given. An NQR line leaves out the hyperfine field of that order, which would split it.", "The remaining notes are on the crystal's structure and ground state.", "r²SCAN can give a metal moments that are too large, or that the real one lacks, and can choose the wrong order.", "r²SCAN's large moments on Mn made several metals' volumes over 5% too large in our tests."], "caution": "Some of these results are doubtful; see the notes after them.", "values": {"sites": {"Ca": {"Vzz_1e21_V_per_m2": -0.83, "asymmetry": 0.0, "isotope": "43Ca", "quadrupole_coupling_size_MHz": 0.82, "highest_NQR_line_MHz": 0.176}, "Mn1": {"Vzz_1e21_V_per_m2": 2.84, "asymmetry": 0.0, "Vzz_axis": "along c", "isotope": "55Mn", "quadrupole_coupling_size_MHz": 22.7, "highest_NQR_line_MHz": 6.8}, "Mn2": {"Vzz_1e21_V_per_m2": 2.73, "asymmetry": 0.0, "Vzz_axis": "along c (towards a neighbouring Ge)", "isotope": "55Mn", "quadrupole_coupling_size_MHz": 21.8, "highest_NQR_line_MHz": 6.54}, "Ge": {"Vzz_1e21_V_per_m2": 5.18, "asymmetry": 0.0, "isotope": "73Ge", "quadrupole_coupling_size_MHz": 24.5, "highest_NQR_line_MHz": 4.09}}}, "structure": {"cell": {"a": 4.267, "c": 14.163}, "sites": [["Ca", "2b", 0, 0, 0.25], ["Mn", "2a", 0, 0, 0], ["Mn", "4f", "1/3", "2/3", 0.0744], ["Ge", "4f", "1/3", "2/3", 0.6145]], "relaxed_in": "r²SCAN", "starting_structure": "a calculated one from the Alexandria database"}, "ground_state": {"method": "r²SCAN", "program": "dft", "energy_above_hull_meV_per_atom": 62, "magnetic_order": "ferrimagnetic"}, "notes_on_the_results": {"notes": ["By Löwdin's projections, Mn1's d orbitals hold 5.55 electrons, and dxy + dx²−y² − (dxz + dyz)/2 − dz² is +0.04, with z along the axis of Vzz; Mn2's d orbitals hold 5.59 electrons, and dxy + dx²−y² − (dxz + dyz)/2 − dz² is +0.03, with z along the axis of Vzz. These counts move charge from anions to cations, so they compare only between sites with like neighbours, and to about 0.03 electron. A positive imbalance makes Vzz more positive, but uneven p orbitals, which aren't counted, often outweigh it.", "At Ca and Ge, a coarser mesh of k-points may change the gradient by up to a quarter, or by 0.04 × 10²¹ V/m² where it is small."]}, "run_times": {"this_property": ["r²SCAN single point with electric field gradients, 2 runs (12 atoms, spin-polarised): 36 s (576 k-points) and 45 s (1,125 k-points) on 16 vCPUs (Intel Xeon).", "r²SCAN single point (12 atoms, 576 k-points, spin-polarised): 40 s on 16 vCPUs (Intel Xeon).", "Together these used 32 vCPU-minutes."]}}